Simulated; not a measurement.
{"formula": "TbBiNi2O6", "space_group": "R3", "property": "relaxed structure and formation energy", "method": {"name": "r²SCAN+U (U = 2.4 eV on Ni)", "program": "our DFT code", "known_error": "On oxides and halides with a U in our tests, it missed measured formation enthalpies by 0.03 eV per atom and volumes by 1% on average. Its competing phases and elements may have used any of our builds. Put on one zero, their energies agreed within 0.13 meV per atom in nine of ten, but about one magnetic run in fifty ended in another state."}, "notes": ["A learned potential took the relaxation's first steps, and DFT finished it. No distortion of lower symmetry was looked for, except any that an order of spins or orbitals brings, so the crystal may be unstable against one.", "The values with spin–orbit coupling rest on a further run, with no atom moved and the spins started along c. All the others leave it out. In our tests on four compounds of Pb, formation energies lay 0.12 eV per atom below measured enthalpies on average without the coupling, and 0.03 below with it.", "The hull is built from a list of measured and predicted phases of these elements, in the same method. Most of those were relaxed by a learned potential and then loosely by DFT, which in a few left the potential's cell as it was.", "The energies of the metals with a U, and of O₂, F₂ and Cl₂, each have a shift that is fitted to measured formation enthalpies.", "A label such as Ni1 counts that element's sites, in the structure's order.", "Our list of phases has no other structure of this formula, so none was compared.", "Tb is calculated as trivalent, with its 4f electrons held in the core, so their moment and levels are left out. Its PAW file is pslibrary's, regenerated with an added f projector that was set by agreement with VASP.", "Holding 4f in the core leaves false steps in formation energy from one lanthanide to the next. In our tests against measurement, and relative to La₂O₃, the sesquioxides in plain r²SCAN are bound too weakly by 0.4 eV for each Pr, 0.25 for Nd and 0.1 for Sm, and too strongly by up to 0.1 for Tb to Er and 0.2 for Tm. Gd's and Lu's, with 4f in the valence, are 0.15 and 0.2 too weak on that scale. The steps are smaller in alloys. The energy above the hull mostly cancels these steps. A frozen 4f shell overstates the lanthanides' contraction. In our r²SCAN tests against measured cells, insulators' volumes were typically 2% too large with Pr or Nd and 1 to 2% too small with Dy to Tm, against 0.5% too large with Y, La or Lu. Tb's filled 4f level can really lie above the anions' bands, and narrow the gap greatly. Tb₂O₃'s measured optical gap is 3.8 eV (quoted by Gillen et al., arXiv:1208.0503), while in our test HSE06 gave 5.1 with Tb's 4f shell frozen.", "In our tests on oxides of divalent Mn or Ni, the gap in r²SCAN with a U was mostly too narrow, by up to 1.8 eV.", "Its values with spin–orbit coupling are our DFT code's without it, plus the changes that VASP finds in r²SCAN+U, since our DFT code can't add it with our PAW files that hold 4f electrons in the core.", "r²SCAN+U can choose the wrong magnetic order, or give one to a crystal that really has none."], "values": {"formation_energy_eV_per_atom": -1.851, "energy_above_hull_meV_per_atom": 34, "band_gap_eV": 1.27, "gap_is_direct": false, "least_direct_gap_eV": 1.42, "density_g_per_cm3": 8.05, "volume_Å3_per_atom": 11.99, "magnetic_order_without_4f_moments": "ferrimagnetic", "kind_of_order_is_decided_in_this_method": true, "net_moment_without_4f_moments_μB_per_formula_unit": 0.0, "formation_energy_with_spin_orbit_eV_per_atom": -1.81, "band_gap_with_spin_orbit_eV": 1.27, "dimensions_of_bonding": 3, "is_polar": true, "nearest_neighbours_Å": {"Ni–O": 2.03, "Bi–O": 2.11, "Tb–O": 2.22}, "neighbours": {"Tb": "6 O (3 at 2.22 and 3 at 2.38 Å) [TbO₆ octahedron, angles 74 to 110°]", "Bi": "6 O (3 at 2.11 and 3 at 2.15 Å) [BiO₆ octahedron, angles 78 to 105°]", "Ni1": "6 O (3 at 2.07 and 3 at 2.13 Å) [NiO₆ octahedron, angles 79 to 98°]", "Ni2": "6 O (3 at 2.03 and 3 at 2.13 Å) [NiO₆ octahedron, angles 84 to 98°]", "O1": "2 Ni at 2.07 and 2.13 Å, 1 Bi at 2.11 Å and 1 Tb at 2.38 Å", "O2": "2 Ni at 2.03 and 2.13 Å, 1 Bi at 2.15 Å and 1 Tb at 2.22 Å"}, "shortest_distances_of_other_pairs_Å": {"Bi–Ni": 2.93, "Tb–Ni": 3.06, "Tb–Bi": 3.82, "Ni–Ni": 3.89}, "lowest_mixture_of_other_formulas": [{"formula": "TbBiO4", "space_group": "P2/c", "share_of_atoms": 0.6, "formation_energy_eV_per_atom": -2.319, "structure_is_by_analogy": true}, {"formula": "NiO", "space_group": "Fm-3m", "share_of_atoms": 0.4, "formation_energy_eV_per_atom": -1.234, "structure_is_from": "the Materials Project"}], "energy_above_that_mixture_meV_per_atom": 34}, "structure": {"cell": {"a": 5.383, "c": 14.332}, "sites": [["Tb", "3a", 0, 0, 0], ["Bi", "3a", 0, 0, 0.4881], ["Ni", "3a", 0, 0, 0.2837], ["Ni", "3a", 0, 0, 0.7868], ["O", "9b", 0.0161, 0.3154, 0.8804], ["O", "9b", 0.0242, 0.6245, 0.0513]], "relaxed_in": "r²SCAN+U (U = 2.4 eV on Ni)", "before_relaxation": {"source": "a calculated one from the Alexandria database", "space_group": "R3", "cell": {"a": 5.445, "c": 14.535}, "sites": [["Tb", "3a", 0, 0, 0], ["Bi", "3a", 0, 0, 0.4886], ["Ni", "3a", 0, 0, 0.284], ["Ni", "3a", 0, 0, 0.7866], ["O", "9b", 0.0149, 0.3133, 0.8826], ["O", "9b", 0.0243, 0.629, 0.0527]]}}, "notes_on_the_results": {"notes": ["Through its 6 O, Tb shares a face with 1 Ni, edges with 3 Ni, and corners with 6 Bi and 3 Ni. Through its 6 O, Bi shares a face with 1 Ni, edges with 3 Ni, and corners with 6 Tb and 3 Ni. Through its 6 O, Ni1 shares a face with 1 Bi, edges with 3 Tb, and corners with 3 Bi and 6 Ni (Ni–O–Ni 136 to 143°). Through its 6 O, Ni2 shares a face with 1 Tb, edges with 3 Bi, and corners with 3 Tb and 6 Ni (Ni–O–Ni 136 to 143°).", "The formation energy is relative to hcp Tb (taken without spin, though weak 5d moments would lower that metal by about 20 meV per atom in r²SCAN with 4f frozen), rhombohedral Bi, Ni's fitted energy and O₂'s fitted energy.", "Its opposed Ni moments are equal, as in an antiferromagnet, and it counts as ferrimagnetic only because no symmetry relates their sites.", "Occupations of the d shells' natural orbitals, out of 1 for each spin, with U = 2.4 eV on Ni: Ni1, majority 1.00 × 2, 0.99 × 3 and minority 0.99 × 3, 0.16 × 2; Ni2, majority 0.99 × 5 and minority 0.99 × 3, 0.16 × 2.", "The band gap is indirect, from the zone-boundary point k = (0.5, 0, 0.5) to Γ. Both edges of the gap belong to the spin of the negative moments. The least direct gap within one spin lies at Γ. Here k is in the reciprocal axes of the conventional cell.", "In VASP's r²SCAN+U, the gap with spin–orbit coupling is 1.24 eV, against 1.25 eV without it."]}, "run_times": {"relaxation_and_ground_state": ["The learned potential PET-OMat, first guess at the structure, which DFT may not use (10 atoms): 10 s on 4 vCPUs (AMD EPYC).", "Our DFT code, r²SCAN+U single point, 7 runs (10 atoms): from 18 s (162 k-points, spin-polarised, light settings) to 43 s (7×7×7 k-mesh, spin-polarised) on 4 vCPUs (Intel Xeon), summing to 3.5 min.", "Our DFT code, r²SCAN+U single point, 7 runs (spin-polarised): from 13 s (20 atoms, 81 k-points, light settings) to 35 s (20 atoms, 100 k-points, light settings) on 16 vCPUs (Intel Xeon), summing to 2.7 min.", "Our DFT code, r²SCAN+U relaxation, 2 runs (10 atoms, spin-polarised, 6 steps): 15 s (98 k-points) and 21 s (196 k-points) on 16 vCPUs (Intel Xeon).", "Our DFT code, r²SCAN+U single point with band energies, 2 runs (10 atoms, 7×7×7 k-mesh, spin-polarised): 16 s (bands at 25 k-points) and 36 s (bands at 91 k-points) on 16 vCPUs (Intel Xeon)."]}}